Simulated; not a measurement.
{"formula": "C31H41ClCuN5O", "space_group": "P1", "property": "spin–orbit splittings at the band edges", "method": {"name": "r²SCAN with spin–orbit coupling", "program": "dft", "known_error": "In our tests on 11 semiconductors with no atom heavier than tellurium, r²SCAN's split-off energies were typically 5% under the measured ones (in Carrier and Wei, arXiv:cond-mat/0403409), while its gaps are usually too narrow, and its spin splittings have had only one test against measurement (Sakano et al., arXiv:1205.3005)."}, "notes": ["The bands, and so the gap, were made self-consistent with spin–orbit coupling, with no atom moved.", "Coordinates of k are in the reciprocal axes of the conventional cell.", "The remaining notes are on the crystal's structure and ground state.", "r²SCAN binds monovalent Cu in halides too weakly against divalent Cu and the metal, by 0.3 to 0.5 eV for each Cu atom in our tests against measurement. So it makes the real CuCl, CuBr and CuI unstable, and halides with less Cu too stable.", "r²SCAN+rVV10 puts Cu's and Ag's filled d levels too high, so such a compound's gap is typically 0.6 to 1.1 eV too narrow, and can close."], "structure": {"cell": {"a": 8.33, "b": 9.485, "c": 9.746, "alpha": 103.15, "beta": 106.69, "gamma": 93.26}, "sites": [["N", "1a", 0, 0, 0], ["N", "1a", 0.0034, 0.1053, 0.7563], ["N", "1a", 0.3199, 0.2148, 0.9517], ["N", "1a", 0.4386, 0.1232, 0.6206], ["N", "1a", 0.9827, 0.6514, 0.5389], ["H", "1a", 0.0086, 0.9562, 0.4489], ["H", "1a", 0.0246, 0.2992, 0.6819], ["H", "1a", 0.0884, 0.8633, 0.1329], ["H", "1a", 0.0813, 0.6881, 0.635], ["H", "1a", 0.1201, 0.5172, 0.1389], ["H", "1a", 0.1279, 0.9075, 0.6113], ["H", "1a", 0.1556, 0.2405, 0.2162], ["H", "1a", 0.1537, 0.1664, 0.6364], ["H", "1a", 0.1793, 0.5455, 0.4162], ["H", "1a", 0.2155, 0.786, 0.3435], ["H", "1a", 0.2603, 0.2886, 0.4097], ["H", "1a", 0.2474, 0.5021, 0.8044], ["H", "1a", 0.3294, 0.3782, 0.2924], ["H", "1a", 0.3548, 0.8161, 0.1511], ["H", "1a", 0.3705, 0.6691, 0.3346], ["H", "1a", 0.389, 0.789, 0.5976], ["H", "1a", 0.3941, 0.9797, 0.292], ["H", "1a", 0.4582, 0.5307, 0.5469], ["H", "1a", 0.4966, 0.6197, 0.0202], ["H", "1a", 0.5086, 0.2121, 0.1418], ["H", "1a", 0.5139, 0.6225, 0.7374], ["H", "1a", 0.5187, 0.433, 0.6836], ["H", "1a", 0.5525, 0.8614, 0.291], ["H", "1a", 0.5755, 0.8241, 0.553], ["H", "1a", 0.5652, 0.9234, 0.0562], ["H", "1a", 0.632, 0.4707, 0.195], ["H", "1a", 0.5955, 0.2812, 0.5277], ["H", "1a", 0.6035, 0.0854, 0.8969], ["H", "1a", 0.6876, 0.1056, 0.3464], ["H", "1a", 0.7488, 0.6762, 0.6477], ["H", "1a", 0.7826, 0.1963, 0.7854], ["H", "1a", 0.8157, 0.8147, 0.184], ["H", "1a", 0.8094, 0.6409, 0.903], ["H", "1a", 0.7957, 0.0335, 0.5586], ["H", "1a", 0.8341, 0.4572, 0.8346], ["H", "1a", 0.8407, 0.9155, 0.6772], ["H", "1a", 0.9242, 0.18, 0.2638], ["H", "1a", 0.9314, 0.4028, 0.1108], ["H", "1a", 0.9777, 0.6007, 0.8301], ["H", "1a", 0.9563, 0.587, 0.2071], ["H", "1a", 0.9761, 0.2663, 0.9281], ["Cu", "1a", 0.1956, 0.0243, 0.9244], ["C", "1a", 0.0008, 0.9065, 0.538], ["C", "1a", 0.0238, 0.4925, 0.1894], ["C", "1a", 0.1023, 0.4489, 0.3342], ["C", "1a", 0.1015, 0.2185, 0.7232], ["C", "1a", 0.2178, 0.3318, 0.3123], ["C", "1a", 0.2483, 0.2949, 0.8575], ["C", "1a", 0.3092, 0.4402, 0.8806], ["C", "1a", 0.3514, 0.7838, 0.3637], ["C", "1a", 0.4168, 0.8654, 0.269], ["C", "1a", 0.4409, -0.001, 0.5817], ["C", "1a", 0.449, 0.506, 1.0017], ["C", "1a", 0.4433, 0.8434, 0.5302], ["C", "1a", 0.4553, 0.2795, 0.0686], ["C", "1a", 0.5241, 0.4237, 0.0978], ["C", "1a", 0.544, 0.5361, 0.6569], ["C", "1a", 0.6881, 0.9463, 0.0433], ["C", "1a", 0.6979, 0.3165, 0.4904], ["C", "1a", 0.7086, 0.0362, 0.9535], ["C", "1a", 0.7281, 0.5667, 0.6633], ["C", "1a", 0.7506, 0.217, 0.389], ["C", "1a", 0.7763, 0.4606, 0.545], ["C", "1a", 0.8263, 0.8847, 0.1122], ["C", "1a", 0.8454, 0.5666, 0.8169], ["C", "1a", 0.8662, 0.0629, 0.9365], ["C", "1a", 0.8834, 0.259, 0.3419], ["C", "1a", 0.8988, 0.9907, 0.6295], ["C", "1a", 0.9074, 0.5023, 0.4926], ["C", "1a", 0.9015, 0.1665, 0.8496], ["C", "1a", 0.9124, 0.7518, 0.4702], ["C", "1a", 0.9637, 0.4025, 0.3924], ["C", "1a", 0.9786, 0.913, 0.086], ["O", "1a", 0.7821, 0.722, 0.3637], ["Cl", "1a", 0.2745, 0.8048, 0.8466]], "relaxed_in": "r²SCAN+rVV10", "starting_structure": "a measured one from the Crystallography Open Database"}, "values": {"r²SCAN_gap_without_the_coupling_eV": 1.83, "r²SCAN_gap_with_the_coupling_eV": 1.81, "valence_top_at": "zone-boundary point k = (0.5, 0, 0)", "conduction_bottom_at": "zone-boundary point k = (0, 0.5, 0)", "valence_spin_splitting_meV": 0, "valence_spin_splitting_coefficient_α_eV_Å": "under 0.05", "conduction_spin_splitting_meV": 0, "conduction_spin_splitting_coefficient_α_eV_Å": "under 0.05"}, "ground_state": {"method": "r²SCAN+rVV10", "program": "dft", "energy_above_hull_meV_per_atom": 144, "magnetic_order": "none"}, "notes_on_the_results": {"notes": ["Without the coupling, neither edge is a threefold level that lies clear of the other bands, so no split-off energy is given.", "Spins at the valence edge: the band's two branches lie within 1 meV of each other. Near the zone-boundary point k = (0.5, 0, 0) they have no splitting that is linear in k, or one with a coefficient under 0.05 eV Å. The fit gives about 0.010, which is too small to be resolved here.", "Spins at the conduction edge: the band's two branches lie within 1 meV of each other. Near the zone-boundary point k = (0, 0.5, 0) they have no splitting that is linear in k, or one with a coefficient under 0.05 eV Å. The fit gives about 0.009, which is too small to be resolved here."]}, "run_times": {"this_property": ["r²SCAN single point, 2 runs (80 atoms): 44 s (18 k-points) and 84 s (60 k-points) on 16 vCPUs (Intel Xeon).", "r²SCAN single point with band energies, 2 runs (80 atoms, 18 k-points): 99 s (bands at 39 k-points) and 1.9 min (bands at 78 k-points) on 16 vCPUs (Intel Xeon).", "r²SCAN+SOC single point with band energies (80 atoms, 18 k-points, with a search for the band edges over many further k-points): 5.4 min on 16 vCPUs (Intel Xeon).", "Together these used 3.0 vCPU-hours."]}}